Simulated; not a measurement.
{"formula": "Cu3Mo2O8(OH)2", "space_group": "P-1", "property": "a calculation that gave no result", "of": {"calculation": "magnetocrystalline anisotropy", "settings": {"functional": "r2SCAN", "self-consistent": false}}, "method": {"name": "magnetocrystalline anisotropy, for the crystal as relaxed in r²SCAN+U (U = 3 eV on Cu and 2.7 eV on Mo)", "program": "dft"}, "notes": ["The remaining notes are on the crystal's structure and ground state.", "In our tests on ten oxides and oxychlorides of divalent Cu, the gap in r²SCAN with a U missed measured ones by 0.4 eV on average, and was from 1.0 too narrow to 0.4 too wide.", "r²SCAN+U can choose the wrong magnetic order, or give one to a crystal that really has none."], "caution": "The crystal's structure or ground state is in some doubt; see the notes after the results.", "structure": {"cell": {"a": 5.377, "b": 5.595, "c": 7.577, "alpha": 103.56, "beta": 106.25, "gamma": 97.58}, "sites": [["Cu", "1a", 0, 0, 0], ["Cu", "2i", 0.2186, 0.5851, 0.1913], ["Mo", "2i", 0.3204, 0.7784, 0.692], ["O", "2i", 0.0374, 0.7893, 0.7715], ["O", "2i", 0.1101, 0.3192, 0.9397], ["O", "2i", 0.2232, 0.7619, 0.4472], ["O", "2i", 0.4345, 0.9516, 0.1724], ["O", "2i", 0.442, 0.5066, 0.7278], ["H", "2i", 0.2343, 0.3197, 0.8679]], "relaxed_in": "r²SCAN+U (U = 3 eV on Cu and 2.7 eV on Mo)", "starting_structure": "a measured one from the Crystallography Open Database"}, "ground_state": {"method": "r²SCAN+U", "program": "dft", "energy_above_hull_meV_per_atom": 0, "magnetic_order": "ferromagnetic", "kind_of_order_is_decided_in_this_method": false}, "notes_on_the_results": {"notes": ["The anisotropy is not settled, since spin–orbit coupling cants the spins or mixes the levels too strongly for second variation to hold. Second variation gives K = 0.377 MJ/m³, which isn't given as a value. Spin–orbit coupling is added to the collinear state by second variation. In r²SCAN the spin moments within atomic spheres are Cu1 0.71, Cu2 0.71, O1 0.06, O2 0.10, O3 0.04, O5 0.06 μB. This calculation leaves out the U, so its moments and gap differ from the ground state's. The net spin moment gives μ₀M = 0.17 T. Without spin–orbit coupling, and on a rough k-mesh, the gap is about 1.1 eV. The finest k-mesh has 384 points, with 120 empty bands and a smearing of 0.05 eV.", "The remaining notes are on the crystal's structure and ground state.", "The magnetic order is undecided, since the lowest states are too close to rank with confidence.", "The gap depends on the order: in r²SCAN+U and on the same k-points, another state, with opposed spins and no net moment, has a gap that is 0.07 eV wider."]}, "run_times": {"this_calculation": ["r²SCAN single point with force-theorem magnetic anisotropy, 2 runs (17 atoms, 48 k-points, spin-polarised): 34 s and 1.8 min (384-point k-mesh for the non-self-consistent bands) on 16 vCPUs (AMD EPYC).", "pymatgen, Ewald sums of magnetic dipoles: 1 s on 4 vCPUs (AMD EPYC).", "Together these used 38 vCPU-minutes."]}}